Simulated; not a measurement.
{"formula": "KBiS2", "space_group": "R-3m", "property": "point defect", "of": {"defect": "interstitial K"}, "method": {"name": "r²SCAN+rVV10 supercell at one k-point, searched from several starting structures in PBEsol, corrected for its size, and set against HSE06's band edges", "program": "VASP 6.6.1, with our DFT code for the band edges and the permittivity, and pydefect 0.10.1 for the correction"}, "notes": ["Charges from +1 to −1 were calculated, in a supercell of 48 atoms whose images lie 11.3 Å apart. There, at one mean-value k-point, away from Γ, VASP relaxed six defect structures with PBEsol, and then, with r²SCAN+rVV10, the best at each charge that the defect held. A relaxation stops, often at its first step in the second functional, once it is predicted to gain under 4 meV more in the first or 8 meV in the second, and that gain is counted. One that runs out of steps may have up to 50 meV left. The size correction (after Kumagai and Oba) uses a static permittivity of 8 to 60 by axis.", "Only its likeliest places were calculated, so a lower one may have been missed. Only the nearest neighbours are listed, so longer bonds may be left out.", "The remaining notes are on the crystal's structure and ground state.", "Without spin–orbit coupling, the gap in r²SCAN+rVV10 of a compound of Pb, Bi or Po can be far wider than the real one, as it is in PbTe and Bi₂Te₃.", "With spin–orbit coupling a gap in r²SCAN+rVV10 is usually too narrow, so it needn't be nearer the real one than the gap without."], "caution": "The crystal's structure or ground state is in some doubt; see the notes after the results.", "structure": {"cell": {"a": 4.105, "c": 22.032}, "sites": [["K", "3a", 0, 0, 0], ["Bi", "3b", 0, 0, 0.5], ["S", "6c", 0, 0, 0.2382]], "relaxed_in": "r²SCAN+rVV10", "starting_structure": "a measured one from the Crystallography Open Database"}, "values": {"host_band_gap_eV": 2.14, "stable_charges": [1, 0], "transition_levels": [{"charges": "+1/0", "above_valence_band_eV": 2.13, "below_conduction_band_eV": 0.0, "kind": "shallow donor"}], "formation_energy_with_fermi_level_at_valence_band_top_eV": {"+1": 0.68, "0": 2.82}, "formation_energy_with_fermi_level_in_mid_gap_eV": 1.75, "growth_for_these_energies": {"favours_the_defect": "most", "chemical_potentials_from_elements_at_0_K_eV": {"K": -1.56}, "in_equilibrium_with": ["elemental Bi", "solid K₃BiS₃"]}, "opposite_growth": {"chemical_potentials_from_elements_at_0_K_eV": {"K": -2.67}, "in_equilibrium_with": ["elemental S", "solid K₂Bi₈S₁₃ (structure by analogy)"], "adds_to_formation_energy_eV": 1.11}}, "ground_state": {"method": "r²SCAN+rVV10", "program": "our DFT code", "energy_above_hull_meV_per_atom": 0, "magnetic_order": "none"}, "notes_on_the_results": {"notes": ["Aligned by the mean electrostatic potential, HSE06's valence-band top lies 0.27 eV below r²SCAN+rVV10's, and its conduction-band bottom 0.09 eV above r²SCAN+rVV10's, whose gap is 1.78 eV with the supercell's settings. These values leave out spin–orbit coupling, which narrows the ground state's gap by 0.55 eV. Unless it is said below, a deep level stays put while those edges move, so its depth changes by that edge's shift.", "The level (+1/0) is shallow: no deeper state of its electron was found by a search that began in PBEsol, and a hydrogen-like model with a calculated band mass of 0.28 free-electron masses binds it by under 0.01 eV.", "At a charge of +1, it has 4 S at 2.88 Å, 3 K at 2.90 to 2.94 Å and 1 Bi at 3.25 Å.", "From its element at 0 K, whatever else that would form, it costs 1.56 eV less.", "The remaining notes are on the crystal's structure and ground state.", "Learned potentials relaxed some other structures of this formula and put them higher, and DFT didn't calculate them, so one may still be lower."], "on_the_method": {"known_error": "This sort of defect wasn't checked systematically, but donors' levels deeper than 0.1 eV were 0.4 eV from measured ones on average, and anion vacancies' 0.6 eV; formation energies were 0.5 eV off for Schottky and Frenkel pairs, nearly all in halides, and a like calculation of neutral oxygen vacancies was 0.8 eV off."}}, "run_times": {"this_property": ["Our DFT code, r²SCAN single point, 2 runs (4 atoms): 4 s (100 k-points) and 6 s (392 k-points) on 4 vCPUs (AMD EPYC).", "Our DFT code, r²SCAN single point with band energies, 4 runs (4 atoms, 100 k-points): from 4 s (bands at 15 k-points) to 7 s (bands at 69 k-points) on 4 vCPUs (AMD EPYC), summing to 22 s.", "Our DFT code, HSE06 single point with band energies (4 atoms, 100 k-points, bands at 5 k-points): 34 s on 16 vCPUs (AMD EPYC).", "Our DFT code, r²SCAN single point with band energies (4 atoms, 196 k-points, bands at 4 k-points): 7 s on 4 vCPUs (AMD EPYC).", "Our DFT code, r²SCAN DFPT Γ-point phonons, permittivity and Born charges with their ground state (4 atoms, 196 k-points, further k-points of its own for the field's response): 22 s on 4 vCPUs (AMD EPYC).", "Our DFT code, r²SCAN DFPT Γ-point phonons with their ground state (4 atoms, 578 k-points): 13 s on 16 vCPUs (AMD EPYC).", "pydefect, finite-size charge corrections, 9 runs: 2 to 3 s each on 4 vCPUs (AMD EPYC), summing to 19 s.", "Its runs, timed or not, include those on the perfect crystal, and any on an element, but not those behind its hull of competing phases."]}}